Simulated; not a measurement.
{"what": "The passage of one N atom through graphene with a six-atom hole (one ring) whose 6 rim atoms each carry one F.", "series": ["Non-metal atoms through graphene with a six-atom hole (one ring) whose 6 rim atoms each carry one F (the atom changes)", "N atoms through openings in graphene (the opening changes)"], "method": "Plane-wave PAW DFT in VASP 6.6.1, with Gaussian smearing of 0.05 eV, and a correction of the energy for the cell's dipole. Structures, and every value that names no other method, are from r²SCAN+rVV10 on a shifted 2×2 k-mesh, at its own lattice constant. Structures, paths and vibrations are on quicker settings (450 eV, coarser grids and softer datasets), and the values under energies are single points at 500 eV. At each minimum and top the next lower total moment was tried too. So was the next higher, if the free guest and the empty sheet have that much, if moments were opposed, or if the gap for turning a spin was under 1.2 eV. Where a low-lying state had two or more unpaired electrons on separate atoms, one start with those opposed was tried as well. The values of HSE06+D3(BJ), rev-vdW-DF2, RPBE+D3(0) are single points at those structures, from r²SCAN+rVV10's lowest spin state and any of another total within 0.4 eV, and not their own minima or saddles. D3 is added by the library dftd3, with no three-body term. Each value under energies includes the change that r²SCAN+rVV10 gave on a shifted 4×4 k-mesh. The periodic cell is neutral, with one guest, and the sheet free-standing, with no substrate or field. Spin is collinear, with no spin–orbit coupling. Energies are static, with no zero-point or thermal terms, except where they say so.", "search": "The learned potential PET-MAD-S 1.6 proposed the structures: it dropped the atom on up to ten spots of each face (or of one, where they're alike) and put it at 16 random places in the sheet, all within 2.3 Å of the defect's middle, and relaxed 2 ways through, of which 1 had its minima relaxed in DFT. The minima and tops given here were then relaxed in r²SCAN+rVV10, with every atom free and the cell fixed, by our own optimiser. A hop's images were roughly relaxed across it, each with a spring to its proposed place, and its saddle was then converged with no spring. A saddle's order was tested only in the guest's own vibrations. The atom was also dropped into the widest channel in r²SCAN+rVV10 itself, and straight over the potential's best landing if that lay within the sheet and no other drop had reached it. The potential disfavours an unbonded atom, so DFT also tried it in the widest straight channel, which promised no lower way. The path is the lowest over all those hops, which may be joined through copies by symmetry. Hops that looked far lower than the highest weren't climbed. No path was tried on which the atom stays behind in place of one of the sheet's, or carries one away, so a lower route may exist.", "lab_check": "This kind missed its only measured barrier: r²SCAN+rVV10 gives 4.2 eV for H through flat graphene, four times the 1.0 eV that one lab infers for it (Sun et al., arXiv:1912.09220), perhaps of another process. H's binding to graphene is within 3% of a value inferred from its lifetime on graphite, and Si's bond in graphene's vacancy within 4% of its imaged length. Six of seven observed sites or moments are right. The exception is H on h-BN, which is seen on B in a thin film, and here rests unbonded. Nothing is checked for the chalcogenides, or for a barrier at a defect.", "known_errors": "The search can miss a lower path or minimum. Two random cases that were searched again, harder and from another seed, gave the same within 1 meV, which is too few to say how often. The cell's size is still untested for atoms. The other functionals are at the main one's lattice constant, so part of their spread is strain. In graphene and h-BN, RPBE gains about 0.8 eV for each Å by which the sheet's bonds lengthen in all, which can be most of a low barrier, and rev-vdW-DF2 a third of that. ", "definitions": "A minimum counts if the guest has pulled none of the sheet's atoms from its place and lies within 3.1 Å of the defect's axis, or else only where no other was found. A landing is the lowest such one that an atom dropped from that side relaxed into, which can lie within the sheet, or any lower one on the paths at over 0.5 Å from the middle on that side, if the way from there has the same top. A barrier is the path's top over that landing, so it leaves out the energy to get away again afterwards. The binding energy is the free atom's and the empty sheet's, less that of the deepest minimum that counts, which needn't lie on the path. A height is over the sheet's middle plane, as that lies about the atom. ", "empty_sheet": {"cell": "C66F6", "lattice_constant_A": 2.456, "faces_are_alike": true, "widest_straight_channel_radius_to_the_nuclei_A": 1.73, "buckling_A": 0.47, "cell_moment_muB": 0, "about": "It was relaxed from the lowest form that an earlier search, in our DFT code, had found from starts near the plain cut. One whose atoms have hopped to other sites could be lower.", "largest_move_as_the_opening_relaxed_A": 0.26}, "free_atom_moment_muB": {"r²SCAN+rVV10": 3.0, "HSE06+D3(BJ)": 3.0, "rev-vdW-DF2": 3.0, "RPBE+D3(0)": 3.0}, "outcome": "There is no barrier to give, as no path gave a reliable top.", "energies": {"binding_energy_eV": {"r²SCAN+rVV10": 2.52, "HSE06+D3(BJ)": 2.58, "rev-vdW-DF2": 2.93, "RPBE+D3(0)": 2.73}, "deepest_minimum_over_half_a_molecule_of_N₂_eV": {"r²SCAN+rVV10": 2.26, "HSE06+D3(BJ)": 2.29, "rev-vdW-DF2": 2.19, "RPBE+D3(0)": 2.3}, "deepest_minimum_over_an_adatom_on_the_perfect_sheet_eV": {"r²SCAN+rVV10": -2.06, "HSE06+D3(BJ)": -2.17, "rev-vdW-DF2": -2.14, "RPBE+D3(0)": -2.08}}, "landing_from_above": {"nearest_neighbours_A": {"C": [1.25, 1.38]}, "moment_in_the_guest's_paw_sphere_muB": 0.06, "guest_bader_charge_e": -1.36, "largest_move_of_a_sheet_atom_A": 2.0, "sheet_bonds_opened": ["C–C from 1.39 to 2.26 Å"], "cell_moment_muB": {"r²SCAN+rVV10": 1.0, "HSE06+D3(BJ)": 1.0, "rev-vdW-DF2": 1.0, "RPBE+D3(0)": 1.0}}, "held_in_the_widest_channel": {"about": "In r²SCAN+rVV10 on the quicker settings, with the atom held at the height at which that is narrowest, and all else roughly relaxed on a spring. It needn't be a minimum or a saddle.", "over_the_free_atom_eV": 2.52}, "structures": {"about": "Cartesian positions in Å, from r²SCAN+rVV10, of the guest and then of 24 of the sheet's atoms about its way.", "cell": [[14.737, 0.0, 0.0], [-7.368, 12.762, 0.0], [0.0, 0.0, 14.0]], "empty": ["C -1.23 3.56 0.01", "C 0.00 2.94 0.24", "C 2.55 -1.47 0.24", "C 2.55 1.47 -0.24", "C -4.92 -2.84 -0.15", "C -3.69 -3.55 -0.11", "C -4.92 -1.42 -0.11", "C -4.92 1.42 0.11", "C -3.70 0.72 -0.01", "C -1.23 -4.97 0.11", "C -2.47 -2.84 0.01", "C -1.23 -3.56 -0.01", "C -3.70 -0.72 0.01", "C -2.55 -1.47 0.24", "C -2.55 1.47 -0.24", "C -2.47 2.84 -0.01", "C 0.00 -2.94 -0.24", "C 1.23 -3.56 -0.01", "F -1.50 -0.87 0.83", "F -1.50 0.86 -0.82", "F 0.00 1.73 0.83", "F 1.50 0.86 -0.82", "F 1.50 -0.86 0.83", "F 0.00 -1.73 -0.82"], "landing_from_above": ["N -2.89 -0.88 1.55", "C -1.23 3.59 0.09", "C 0.00 3.02 0.41", "C 2.59 -1.47 0.35", "C 2.50 1.48 -0.14", "C -4.91 -2.80 0.23", "C -3.67 -3.54 0.19", "C -4.95 -1.36 0.28", "C -4.97 1.48 -0.06", "C -3.78 0.79 0.19", "C -1.22 -5.00 -0.16", "C -2.40 -2.96 0.40", "C -1.22 -3.62 0.02", "C -3.84 -0.55 0.61", "C -2.23 -1.92 1.39", "C -2.57 1.48 0.11", "C -2.47 2.87 0.07", "C -0.01 -2.92 -0.06", "C 1.23 -3.53 -0.06", "F -1.28 -2.19 2.31", "F -1.48 0.72 -0.05", "F 0.05 1.93 1.20", "F 1.38 0.84 -0.50", "F 1.65 -0.91 1.13", "F -0.13 -1.59 -0.20"]}, "run_times": ["r²SCAN+rVV10 relaxations of the perfect sheet's unit in VASP, at eight lattice constants (2 atoms): 292 s on 8 vCPUs (AMD EPYC).", "r²SCAN+rVV10 relaxation in VASP, with any trials of other spin states, 11 runs (72 to 73 atoms): 692 to 19,373 s each on 16 vCPUs (AMD EPYC, Intel Xeon).", "a search for resting places and paths, by the learned potential PET-MAD-S 1.6 (73 atoms): 1,410 s on 8 vCPUs (AMD EPYC).", "r²SCAN+rVV10 relaxation of one image across its path, in VASP, 71 runs (73 atoms): 885 to 10,423 s each on 16 vCPUs (AMD EPYC, Intel Xeon).", "r²SCAN+rVV10 search for a saddle in VASP, which didn't settle, 4 runs (73 atoms): 7,804 to 27,119 s each on 16 vCPUs (AMD EPYC, Intel Xeon).", "r²SCAN+rVV10 search for a saddle in VASP, with the guest's vibrations and any trials of other spin states there (73 atoms): 9,873 s on 16 vCPUs (AMD EPYC).", "single points in VASP, with any trials of other spin states, by r²SCAN+rVV10, rev-vdW-DF2, RPBE+D3(0), 2 runs (72 to 73 atoms): 3,523 to 9,156 s each on 16 vCPUs (AMD EPYC, Intel Xeon).", "single points in VASP, with any trials of other spin states, by r²SCAN+rVV10, HSE06+D3(BJ), 2 runs (72 to 73 atoms): 2,343 to 4,788 s each on 32 vCPUs (AMD EPYC).", "single points in VASP, with any trials of other spin states, by r²SCAN+rVV10, rev-vdW-DF2, RPBE+D3(0), 2 runs (1 to 2 atoms): 185 to 362 s each on 8 vCPUs (AMD EPYC, Intel Xeon).", "single points in VASP, with any trials of other spin states, by r²SCAN+rVV10, HSE06+D3(BJ), 2 runs (1 to 2 atoms): 123 to 265 s each on 8 vCPUs (AMD EPYC, Intel Xeon).", "single points in VASP, with any trials of other spin states, by r²SCAN+rVV10 (1 atoms): 145 s on 8 vCPUs (AMD EPYC).", "r²SCAN+rVV10 relaxation in VASP, with any trials of other spin states (2 atoms): 235 s on 8 vCPUs (AMD EPYC)."]}